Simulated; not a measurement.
{"film": "amorphous In–Ga–Zn oxide (In:Ga:Zn = 4:1:1)", "defect": "one H in an oxygen vacancy", "method": "Plane-wave PAW DFT in VASP 6.6.1, with the potentials In_d, Ga_d_GW, Zn, O and H, at 450 eV, in a periodic amorphous cell of about 72 metal atoms, made self-consistent at the one k-point (¼, ¼, ¼). Each run begins with a rough one in PBEsol, which in a charged cell gives a BRMIX warning, as it starts from neutral atoms. Every run is a single point at a structure that r²SCAN relaxed in our DFT code, in a cell that a learned potential had quenched. A defect's structure is a minimum from a search about one site. It needn't be the lowest there, nor its charge the stable one. The cell has one defect for about 100 O, and a uniform background cancels any charge. Its O are matched to the perfect film's by the least movement, which also names any vacant site, and a distance from the defect is from the nearest of that site and its H. r²SCAN and LAK are meta-GGAs, and HSE06 is a screened hybrid. A shift is a core electron's binding energy, as XPS sees it, less its element's mean in the perfect cell. An initial-state shift has no hole, and is that of the depth of r²SCAN's 1s level, for the metals too. A shift with the hole comes from the cost in total energy of taking an electron from one atom's O 1s, In 3d, Ga 2p or Zn 2p shell and out of the cell, while the valence electrons relax, without spin, and the atoms and the other core electrons are held. That cost less the 1s level's depth is set against its mean over eight O, or two atoms of that metal, drawn at random from the perfect cell, and the difference is added to the initial-state shift. A defect's cell is aligned with the perfect one on the levels of the half of the atoms that lie furthest from the defect. The atoms described are any hydroxyl's O, the nearest metal to any H on metal and, where electrons are trapped, the nearby metal or pair of metals whose spheres gain most s electrons in r²SCAN. Beside an H, those must also match the metals that hold the electrons in our DFT code. If that leaves no O or no metal, the most changed one is added, which is that within 4 Å whose 1s level the defect moves most, up or down. In, Ga and Zn count as bonded to O within 2.65, 2.35 and 2.5 Å, and to H within 2.45, 2.2 and 2.25, and H to O within 1.3.", "film's_making": "The film is modelled by 7 cubic, periodic and stoichiometric cells of 174 atoms, with no surface and no hydrogen of their own. A learned potential cooled each from a melt, at 10 K/ps from 1,900 to 700 K, at no pressure. 1 more of this film's cells was dropped for beginning to crystallise. r²SCAN relaxed the cells to zero pressure, though a cube keeps a shear stress of about 1 GPa, and aged them: it put a vacancy (neutral, and +2) or a proton at each O, or a hydride beside each metal atom, relaxed, undid that and relaxed again, and kept any form that was over 0.04 eV lower with no O–O or metal–metal bond. A wider search can still find lower ones. A sputtered or ALD film isn't made so, and its structure may differ.", "known_errors": "An initial-state shift can have the wrong sign beside a defect: in our first 450 or so defects, r²SCAN's hole added 0.4 to 1.0 eV at a hydroxyl, and took 0.3 to 1.0 eV from a metal with trapped electrons, 0.2 ± 0.1 from a hydride's metal and 0.1 ± 0.2 from an O beside a vacancy. Beside a charged defect that was alone, with no free carriers, the shifts would be roughly 0.2 eV higher for each positive charge and lower for each negative one, which can be 100% of them, and that isn't added. The few drawn atoms leave the zero of the shifts with a hole unsure by about 0.04 eV, or 8% of a shift of 0.5 eV. In five defects' cells, a cutoff of 600 eV or four k-points moved r²SCAN's shifts by at most 0.01 eV, or 2% of their mean size. Between gases, such shifts were within about 5% of those of PySCF with all electrons, though each metal had only two or three gases. No larger cell was tried, and no second code has repeated a film.", "lab_check": "Against hydroxyls' measured O 1s shifts in eight crystalline hydroxides and oxyhydroxides, r²SCAN's were 14% (0.16 eV) off on average, mostly too small, which passes our bar of 25%. LAK's and HSE06's were 12% off. In amorphous InGaZnO₄, ZnGa₂O₄ and ZnAl₂O₄, seven separations of O 1s from a metal's line, less the same in that metal's own oxide, were 92% (0.23 eV) off in r²SCAN, which misses that bar, though the sources themselves scatter by 0.1 to 0.3 eV. The shifts of metal–metal bonds in GaSe and InSe had the right sign and were 33% too small, but are too few for a test. No shift at a vacancy or a hydride was checked.", "series": "XPS shifts: single H atoms in oxygen vacancies in amorphous In–Ga–Zn oxide (In:Ga:Zn = 4:1:1)", "cell": {"name": "cell 3, site 165", "atoms_with_no_defect": "In48 Ga12 Zn12 O102", "side_Å": 13.18, "film's_density_g/cm³": 6.37}, "charge": "−1", "hydrogen_is": "H on metal", "metals_about_the_vacant_site_in_the_perfect_film": "In3Ga", "atoms_within_4_Å_of_the_defect_or_described_below,_by_their_numbers_in_this_cell,_xyz_in_Å": "the vacant site: -1.94 -3.14 -1.71; H 173: 0.00 0.00 0.00; In 2: -2.59 -2.13 -2.80; In 12: -0.31 -3.45 -1.54; In 15: 1.17 -1.37 0.48; In 38: -0.77 1.02 1.39; O 143: -1.52 -0.47 -1.71; O 137: 0.93 -0.07 2.26; O 82: 1.08 1.43 -1.75; In 21: -2.49 -1.97 0.48; O 156: -3.77 -1.47 -1.08; Ga 53: -0.33 0.55 -2.63; O 144: -0.56 -2.69 0.62; O 88: -2.61 -0.04 1.13; O 139: -4.59 -3.41 -2.74; O 140: 0.79 2.56 1.00; O 154: 2.86 0.04 0.27; O 159: -2.94 -5.58 -0.46; O 107: -1.84 2.29 0.02; Ga 57: 2.26 1.40 1.44; O 152: 0.42 -3.73 -3.55; Zn 65: -2.83 0.71 -0.95; O 130: 1.56 -2.22 -1.44; In 44: -0.24 3.09 -1.10; In 11: -1.08 -4.92 -4.38; O 97: -2.82 -3.80 -4.85; O 117: 0.52 -5.00 -0.38; In 13: -4.71 -5.03 -1.39; In 43: 3.05 0.87 -1.78; O 135: -0.81 -6.43 -2.80; O 95: -3.49 -3.42 1.61; O 167: -3.39 -0.92 -4.28; O 131: -1.27 2.15 -2.77; Ga 50: -4.48 -4.48 -4.30; O 103: -4.06 -6.04 -3.18; Ga 49: -3.11 -5.24 1.37; O 122: 2.07 -2.83 1.73; O 126: -1.56 1.67 3.22; O 100: 0.21 -0.62 -3.90", "about_this_form": ["A wider search in r²SCAN has since found a lower form at this site and charge.", "In r²SCAN this form's highest filled level lies over the conduction edge or within 0.3 eV of it, so in a larger cell the band may take its electrons.", "Its H is bonded as at charge +1, and metals nearby trap the two further electrons. Except in Ga-rich films with no In, such forms nearly always lie over their site's form at +1 in HSE06, even with the Fermi level at the conduction edge."], "atoms": [{"line": "O 1s of atom 131", "is": "the most changed O within 4 Å", "neighbours_(and_how_many_O_each_metal_has)": "Ga at 1.86 Å (4 O), In at 2.06 Å (6 O), In at 2.17 Å (6 O)", "from_the_defect_Å": 3.73, "in_the_perfect_film": "Ga at 1.90 Å (4 O), Zn at 2.08 Å (4 O), In at 2.20 Å (6 O), In at 2.32 Å (6 O)", "moved_from_there_Å": 0.46, "initial-state_shift_in_r²SCAN_eV": -0.55, "of_which_the_change_from_the_perfect_film_eV": -0.92, "shift_with_the_hole_eV": {"r²SCAN": -0.4, "LAK": -0.43, "HSE06": -0.43}}, {"line": "In 3d of atom 15", "is": "the nearest metal to an H on metal", "neighbours": "O at 2.13, 2.13, 2.18, 2.21 and 2.23 Å; H at 1.86 Å; nearest metal Ga at 3.13 Å", "from_the_defect_Å": 1.86, "in_the_perfect_film": "O at 2.13, 2.14, 2.15, 2.18, 2.20 and 2.24 Å; nearest metal Ga at 3.10 Å", "moved_from_there_Å": 0.05, "initial-state_shift_in_r²SCAN_eV": -0.05, "of_which_the_change_from_the_perfect_film_eV": 0.07, "shift_with_the_hole_eV": {"r²SCAN": -0.24, "LAK": -0.25, "HSE06": -0.25}}, {"line": "In 3d of atom 12", "is": "a metal with a share of the trapped electrons", "neighbours": "O at 2.10, 2.17, 2.24 and 2.29 Å; nearest metal In at 2.92 Å", "from_the_defect_Å": 1.67, "in_the_perfect_film": "O at 2.04, 2.05, 2.11, 2.16 and 2.24 Å; nearest metal In at 3.13 Å", "moved_from_there_Å": 0.42, "s_electrons_gained_in_r²SCAN": 0.1, "initial-state_shift_in_r²SCAN_eV": 0.08, "of_which_the_change_from_the_perfect_film_eV": 0.31, "shift_with_the_hole_eV": {"r²SCAN": -0.59, "LAK": -0.61, "HSE06": -0.63}}, {"line": "In 3d of atom 2", "is": "a metal with a share of the trapped electrons", "neighbours": "O at 2.06, 2.20, 2.25 and 2.38 Å; nearest metal In at 2.92 Å", "from_the_defect_Å": 1.62, "in_the_perfect_film": "O at 2.01, 2.05, 2.20, 2.23 and 2.24 Å; nearest metal Ga at 3.14 Å", "moved_from_there_Å": 0.5, "s_electrons_gained_in_r²SCAN": 0.07, "initial-state_shift_in_r²SCAN_eV": -0.12, "of_which_the_change_from_the_perfect_film_eV": -0.12, "shift_with_the_hole_eV": {"r²SCAN": -0.79, "LAK": -0.82, "HSE06": -0.84}}], "other_atoms_within_4_Å": {"columns": "the atom (and its neighbours), its distance from the defect in Å, its initial-state shift in r²SCAN, and the change in that from the perfect film, in eV", "rows": ["In 38 (5 O and 1 H, was 6 O) 1.89 -0.15 0.07", "O 143 (InGaZn, was In3Ga) 2.33 -0.89 -0.86", "O 137 (In2Ga2) 2.45 0.17 -0.42", "O 82 (In2Ga) 2.50 -0.29 -0.18", "In 21 (4 O, was 6 O) 2.55 0.09 0.17", "O 156 (In3Zn) 2.56 -0.69 -0.59", "Ga 53 (4 O) 2.71 -0.66 -0.65", "O 144 (In4) 2.74 0.21 0.39", "O 88 (In3Zn, was In3) 2.84 -0.31 0.38", "O 139 (In3Ga) 2.86 -0.25 -0.23", "O 140 (In2Ga2) 2.86 0.23 -0.11", "O 154 (In3Ga) 2.87 0.70 -0.06", "O 159 (In2Ga) 2.92 0.20 0.10", "O 107 (In2Zn2) 2.94 -0.23 -0.20", "Ga 57 (5 O) 3.02 0.27 0.02", "O 152 (In3Zn) 3.05 -0.17 -0.32", "Zn 65 (5 O, was 4 O) 3.07 -0.47 -0.37", "O 130 (In3Zn) 3.07 -0.26 -0.22", "In 44 (6 O) 3.29 0.03 -0.40", "In 11 (6 O) 3.32 0.03 -0.09", "O 97 (In2Ga, was In3Ga) 3.33 -0.28 -0.40", "O 117 (In3) 3.35 -0.35 -0.06", "In 13 (5 O) 3.37 -0.03 -0.10", "In 43 (5 O) 3.63 0.09 -0.02", "O 135 (In3Zn) 3.65 -0.03 -0.07", "O 95 (In2GaZn) 3.68 0.23 0.14", "O 167 (In3) 3.69 -0.65 -0.22", "Ga 50 (5 O) 3.87 -0.28 -0.20", "O 103 (In3Ga) 3.88 -0.10 -0.08", "Ga 49 (4 O) 3.91 0.05 0.03", "O 122 (In3Ga) 3.92 0.21 0.16", "O 126 (In3Zn) 3.95 0.25 0.12", "O 100 (In2Ga) 3.95 -0.33 -0.56"]}, "initial-state_shifts_in_r²SCAN_of_the_cell's_101_O": {"mean_change_from_the_perfect_film_of_the_23_within_4_Å_eV": -0.18, "greatest_eV": {"here": 0.81, "at_the_same_sites_in_the_perfect_film": 0.9}, "number_over_+0.8_eV": {"here": 1, "at_the_same_sites_in_the_perfect_film": 2}}, "rough_addition_to_the_shifts_beside_the_defect_if_it_were_alone,_with_no_background_or_free_carriers,_as_a_point_charge_in_the_film's_calculated_static_permittivity_eV": -0.18, "mean_seconds_for_one_hole_on_16_vCPUs,_with_the_last_two_starting_from_r²SCAN's_orbitals": {"the start in PBEsol": 252, "r²SCAN": 421, "LAK": 712, "HSE06": 2746}, "run_times": ["r²SCAN ground state, with core levels and field gradients, in VASP, 2 runs (174 atoms): 561 to 653 s each on 16 vCPUs (AMD EPYC).", "single points with a core hole in r²SCAN, then LAK, then HSE06, in VASP, 4 runs (174 atoms): 3,178 to 5,426 s each on 16 vCPUs (AMD EPYC, Intel Xeon).", "LAK ground state, with core levels and field gradients, in VASP (174 atoms): 541 s on 16 vCPUs (Intel Xeon).", "HSE06 ground state, with core levels and field gradients, in VASP (174 atoms): 3,783 s on 16 vCPUs (AMD EPYC)."]}